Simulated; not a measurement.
{"formula": "La3PuO8", "space_group": "Cmcm", "property": "magnetic ground state among collinear orders", "method": {"name": "r²SCAN+U (U = 1 eV on Pu)", "program": "dft", "known_error": "Our tests don't give its error for the magnetic order of a compound of Np or Pu, and it can choose the wrong order, or give one to a crystal that really has none."}, "notes": ["The moments are spins alone, and a site's is that within a sphere whose radius is about 0.4 of its atom's shortest bond.", "A label such as O1 counts that element's sites, in the structure's order.", "The values with spin–orbit coupling rest on a further run, with no atom moved and the spins started along c. All the others leave it out. A small change in an actinide's spin doesn't show that the coupling matters little.", "The moments on plutonium are the spins alone, without the orbital moment, which opposes the spin and is usually as large or larger. The real moments on plutonium, and their order, may be quite different, or they may vanish.", "With spin–orbit coupling a gap in r²SCAN+U is usually too narrow, so it needn't be nearer the real one than the gap without."], "caution": "Some of these results are doubtful; see the notes after them.", "values": {"magnetic_order": "antiferromagnetic", "kind_of_order_is_decided_in_this_method": true, "net_moment_μB_per_formula_unit": 0.0, "site_moments_μB": {"Pu": [1.22, -1.22], "O1": [0.07, -0.07], "O2": [0.08, -0.08], "O4": [0.07, -0.07], "O5": [0.08, -0.08]}, "with_spin_orbit": {"sizes_of_spin_moments_μB": {"Pu": 1.11}}, "without_it_on_the_same_k_points": {"sizes_of_spin_moments_μB": {"Pu": 1.22}}, "list_of_orders": [{"order": "the ground state's order (spins opposed in half of the Pu–Pu pairs at 5.62 Å and half at 5.72 Å)", "energy_meV_per_magnetic_atom": -3.9}, {"order": "parallel spins", "energy_meV_per_magnetic_atom": 0}, {"order": "spins opposed in all of the Pu–Pu pairs at 5.62 Å and none at 5.72 Å", "energy_meV_per_magnetic_atom": 0.1}, {"order": "spins opposed in none of the Pu–Pu pairs at 5.62 Å and half at 5.72 Å", "energy_meV_per_magnetic_atom": 0.1}]}, "structure": {"cell": {"a": 8.907, "b": 12.458, "c": 6.418}, "sites": [["La", "4c", 0, 0.1027, 0.25], ["La", "8g", 0.218, 0.3921, 0.25], ["Pu", "4c", 0, 0.6852, 0.25], ["O", "4c", 0, 0.5262, 0.25], ["O", "4c", 0, 0.8429, 0.25], ["O", "8e", 0.1612, 0, 0], ["O", "8f", 0, 0.3067, 0.0576], ["O", "8g", 0.2275, 0.6942, 0.25]], "relaxed_in": "r²SCAN+U (U = 1 eV on Pu)", "starting_structure": "a guess, made by putting other elements into another crystal's structure, and relaxing or resizing it with learned potentials"}, "ground_state": {"method": "r²SCAN+U", "program": "dft", "energy_above_hull_meV_per_atom": 31}, "notes_on_the_results": {"notes": ["By their coarse meshes of k-points, the list's energies can be several meV off.", "Spins are opposed in half of the Pu–Pu pairs at 5.62 Å and in half at 5.72 Å.", "This is the lowest state found from eight collinear starts. The list's distances and energies, per Pu, are from rougher runs with fewer k-points, on the structure relaxed from parallel spins. With the full k-points, and relaxed only where that promised a gain, this state lies 3.8 meV per Pu below parallel spins. Relaxing this order promised next to no gain, so its structure is the one to which the parallel start relaxed. The list leaves out further states, from +0.2 up.", "The electrons with a U may settle in several states, and this is the lowest that a search found in this cell.", "The ground state's band edges weren't searched for again with spin–orbit coupling, so its gap with that may be too wide."]}}